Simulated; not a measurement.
{"formula": "TlCd(NO2)3", "space_group": "R3", "property": "point defect", "of": {"defect": "C on O's site", "site": ["O", "9b", 0.0013, 0.7671, 0.2945]}, "method": {"name": "HSE06 supercell at one k-point, with the atoms held where r²SCAN left them after a search in PBEsol, and corrected for its size", "program": "VASP 6.6.1, with our DFT code for the band gap and the permittivities, and pydefect 0.10.1 for the correction"}, "notes": ["Only the nearest neighbours are listed, so longer bonds may be left out.", "In such a compound of Tl, HSE06's gap may be too wide as well as too narrow, and the levels' depths err with it.", "The remaining notes are on the crystal's structure and ground state.", "The gap of an oxide of Zn, Cd, In or tetravalent Sn in r²SCAN is often half the real one.", "With spin–orbit coupling a gap in r²SCAN is usually too narrow, so it needn't be nearer the real one than the gap without."], "caution": "Some of these results are doubtful; see the notes after them.", "values": {"host_band_gap_eV": 3.85, "stable_charges": null, "transition_levels": [{"charges": "0/-2", "above_valence_band_eV": null, "below_conduction_band_eV": null}]}, "structure": {"cell": {"a": 7.615, "c": 9.151}, "sites": [["Tl", "3a", 0, 0, 0], ["Cd", "3a", 0, 0, 0.4758], ["N", "9b", 0.1699, 0.7814, 0.32], ["O", "9b", 0.0013, 0.7671, 0.2945], ["O", "9b", 0.1119, 0.3764, 0.4265]], "relaxed_in": "r²SCAN", "starting_structure": "a calculated one from the Materials Project"}, "ground_state": {"method": "r²SCAN", "program": "our DFT code", "energy_above_hull_meV_per_atom": 106, "magnetic_order": "none"}, "notes_on_the_results": {"notes": ["Charges from 0 to −2 were calculated, in a supercell of 88 atoms whose images lie 10.7 Å apart. There, at one mean-value k-point, away from Γ, VASP relaxed ten defect structures with PBEsol, and then, with r²SCAN, the best at each charge that the defect held. A relaxation stops, often at its first step in the second functional, once it is predicted to gain under 4 meV more in the first or 8 meV in the second, and that gain is counted. One that runs out of steps may have up to 50 meV left. The size correction (after Kumagai and Oba) uses a static permittivity of 10.5 to 10.8 by axis. Of two sites it is on the one that is lowest at a charge of −2, by 0.03 eV in PBEsol. Its other charges were started only there, and on another site its levels may differ.", "VASP then ran HSE06 on three of the defect's structures and on the perfect cell, with the atoms held. Those are the states that were stable in r²SCAN or might become so, and the hybrid hasn't tested any other charge. The valence-band top is the perfect cell's highest level, moved by r²SCAN's step from its k-point to the true top, and the gap of 3.9 eV is HSE06's by our DFT code. These values leave out spin–orbit coupling, which narrows the ground state's gap by 0.14 eV.", "The study in r²SCAN has these doubts. At a charge of −2, but for the move of the conduction-band bottom to HSE06's, electrons are bound hardly more deeply than in the perfect crystal, if at all, and may lie on the host. So that charge isn't counted. Whether a charge more negative than 0 is stable isn't known, since that turns on an energy that this method can't give. The hybrid ran only on its structures, so a level beside a charge of −2 isn't settled here either.", "As the Fermi level rises through the gap, the defect's charge seems to go from 0 to −2. (0/−2) isn't settled, and came out 3.62 eV above the valence-band top and 0.24 eV below the conduction-band bottom. It takes more than one electron at once (negative U), and there the charge −1 lies 0.13 eV higher. No positive state was found to be stable in the gap.", "Counting from the valence-band top, the study from r²SCAN's energies, in the same gap, has (0/−2) at 3.38 eV. Not all of that study's levels are settled.", "At a charge of −2, it has 1 N at 1.27 Å, where O had 1 N at 1.25 Å. At a charge of 0, it has 1 N at 1.19 Å, where O had 1 N at 1.25 Å, and lies 0.4 Å off the site, and one O atom has moved 0.8 Å away from the defect's site.", "At a charge of 0, HSE06 leaves a force of 1.0 eV/Å, net of any in the perfect cell, on an atom, so that state might gain up to some tenths of an eV by relaxing.", "No run was made at a positive charge, since the search stops where PBEsol shows no level of the defect's own for more holes, so such a state isn't ruled out. That near the conduction-band bottom, and at so high a charge, (0/−2) may not lie in the gap at all, given the error of the correction for the cell's size. Not every starting structure settled in the search for a distortion that traps a hole at a charge of −2, so a lower state at a charge of −1 may have been missed.", "The remaining notes are on the crystal's structure and ground state.", "Learned potentials relaxed some other structures of this formula and put them higher, and DFT didn't calculate them, so one may still be lower."], "on_the_method": {"known_error": "Only two deep acceptors' levels were checked, which were 0.06 and 0.13 eV deeper than measured."}}, "run_times": {"this_property": ["Our DFT code, r²SCAN single point (11 atoms, 250 k-points): 20 s on 4 vCPUs (Intel Xeon).", "Our DFT code, HSE06 single point with band energies (11 atoms, 54 k-points, bands at 2 k-points): 25 s on 16 vCPUs (AMD EPYC).", "Our DFT code, r²SCAN single point with band energies (11 atoms, 128 k-points, bands at 4 k-points): 13 s on 4 vCPUs (Intel Xeon).", "Our DFT code, r²SCAN DFPT Γ-point phonons, permittivity and Born charges with their ground state (11 atoms, 108 k-points, further k-points of its own for the field's response): 20 s on 16 vCPUs (AMD EPYC).", "pydefect, finite-size charge corrections, 18 runs: 2 to 4 s each on 4 vCPUs (AMD EPYC), summing to 45 s.", "Its runs, timed or not, include those on the perfect crystal, and the semilocal search for the defect's structures."]}}